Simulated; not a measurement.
{"layers_of": "Br", "formula": "Br", "series": "Only the coverage changes.", "face": "W(110)", "about": "Part of a network of reactions for the thermal atomic layer deposition of W on itself. The slab was cut from the crystal at rev-vdW-DF2's lattice (a = 3.172 Å), and is 6.7 Å thick, with its lowest 50% of atoms held. In rev-vdW-DF2's tests of this slab with Cl, CO and an adatom, a finer k-mesh than the energies' moved an energy of adsorption by up to 0.04 eV (2.1%), a wider cell (where the site was the same) by 0.010 eV (0.5%), and more held layers by 0.02 eV (0.8%), where the percentages are of those energies' mean size.", "method": "Plane-wave PAW DFT in our DFT code. rev-vdW-DF2 made the structures and vibrations, from starts that learned potentials proposed, and r²SCAN+rVV10, optB88-vdW and RPBE are single points on those structures. optB88-vdW is close kin to rev-vdW-DF2, so their agreement shows little. RPBE has no dispersion, so it binds large fragments too weakly, to the slab and to each other. A star marks what is adsorbed. Energies are electronic, with no zero-point energy unless they say so. PET-MAD ran with D3 dispersion. The slab is W64, with its lowest 32 atoms held, in a cell of 1.14 nm² by 22.5 Å, with a dipole correction. Its k-mesh is 3×3 for structures and 3×3 for energies, which are extrapolated from a Gaussian smearing of 0.2 eV. Each energy had a search for lower electronic states. rev-vdW-DF2's also tested for a magnet, and the other methods have spin only where it found one. Each layer is the lowest that was found with every copy whole and touching the slab, and with no atom of the slab over about 1.8 Å from its site. It has to repeat with the cell, so an order that doesn't fit is missed. Copies may not come within bonding distance, of about 1.25 single bonds, except by metal, Si or B atoms, or as bare P. Nothing here tests a layer against breaking up, or against a compound of the film.", "known_errors": ["Against 9 binding energies of H, O and small molecules on Ru, Rh and Ir, derived from measurements, the mean absolute error was 0.33 eV (29% of the mean size) in rev-vdW-DF2, 0.49 (43%) in r²SCAN+rVV10, 0.33 (29%) in optB88-vdW and 0.29 (25%) in RPBE. In rev-vdW-DF2, all of them were too strong. RPBE's error is mostly that of NH₃ and two alkanes, which it binds too weakly or not at all. In rev-vdW-DF2, 7 differences between them of over 0.2 eV (0.61 on average) were 25% off, and 100% had the right sign. So rev-vdW-DF2 missed our pass mark (0.2 eV and 25%, with differences under 50% off and 85% right in sign). Trends between faces are barely tested. No measured case had a halogen, a precursor or a large ligand, or was on Mo or a compound.", "Against the 7 densest layers seen in vacuum on Ru and Rh, the mean absolute error was 0.10 of a layer (17% of the mean size) in rev-vdW-DF2, 0.14 (23%) in r²SCAN+rVV10, 0.10 (17%) in optB88-vdW and 0.08 (14%) in RPBE. Ours end where one more molecule binds by under 30 kT, partly at assumed temperatures, and Cl's and Br's were 56% and 31% too dense in rev-vdW-DF2, though slow sticking may limit the measured ones. Against 2 measured falls of binding with coverage on Ru, the mean absolute error was 0.18 eV (41% of the mean size) in rev-vdW-DF2, 0.15 (34%) in r²SCAN+rVV10, 0.18 (40%) in optB88-vdW and 0.07 (16%) in RPBE. So rev-vdW-DF2 met our pass mark (20% in the layers, and 0.2 eV and 50% in the falls). No measured case was of a large ligand, or on Mo or a compound.", "For 42 random fragments and faces, a search twice as long from another seed differed by 0.010 eV a copy on average over 216 counts (4% of their mean change with coverage), and 0.24 at worst, where no atom of the slab had moved by over 0.8 Å. Where one had, it was 0.037 eV a copy on average over 69 counts (11% of their mean change with coverage), and 0.23 at worst.", "In 54 random cases with no spin in the narrower cells, VASP's r²SCAN+rVV10 gave the changes in a copy's mean energy with coverage within 0.011 eV of this program's on average (2.4% of their mean size), and 0.05 eV at worst."], "search": "At each count the learned potential PET-MAD began 64 to 80 relaxations, of ordered and random arrangements and of changes to the lowest. Another learned potential also ranked the lowest, with short anneals. DFT relaxed up to 4 of each count, and a lower one may exist.", "reaction": "½ Br2(g) → Br*", "how_to_read": "A further copy's energy is the mean for those added since the row before. Structures have z from the clean slab's highest atom. Only the last listed copy vibrates, with everything else still, and it needn't be a typical one.", "clean_face_in_rev-vdW-DF2": {"sides_Å": [[10.99, 0.0], [-3.66, 10.36]], "repeats_of_its_smallest_cell": 16, "work_function_eV": 5.02, "highest_atoms_Å": "W 0.00 0.00 -2.17; W -0.92 2.59 -2.17; W -1.83 5.18 -2.17; W -2.75 7.77 -2.17; W 2.75 0.00 -2.17; W 1.83 2.59 -2.17; W 0.92 5.18 -2.17; W 0.00 7.77 -2.17; W 5.49 0.00 -2.17; W 4.58 2.59 -2.17; W 3.66 5.18 -2.17; W 2.75 7.77 -2.17; W 8.24 0.00 -2.17; W 7.32 2.59 -2.17; W 6.41 5.18 -2.17; W 5.49 7.77 -2.17; W 0.92 1.30 0.00; W 0.00 3.88 0.00; W -0.92 6.47 0.00; W -1.83 9.06 0.00; W 3.66 1.30 0.00; W 2.75 3.88 0.00; W 1.83 6.47 0.00; W 0.92 9.06 0.00; W 6.41 1.29 0.00; W 5.49 3.89 0.00; W 4.58 6.47 0.00; W 3.66 9.06 0.00; W 9.16 1.29 0.00; W 8.24 3.88 0.00; W 7.32 6.47 0.00; W 6.41 9.06 0.00"}, "layers": [{"copies": 1, "per_nm²": 0.9, "each_further_copy_eV": {"rev-vdW-DF2": -2.66, "r²SCAN+rVV10": -2.95, "optB88-vdW": -2.62, "RPBE": -2.18, "range": "0.77 eV, 30% of their mean size (0.33 eV without RPBE)", "signs": "agree"}, "in_rev-vdW-DF2": {"copies_by_their_bonds": {"Br to 3 W": 1}, "bonds_to_the_slab_Å": {"Br–W": "2.64 to 2.73"}, "mean_bader_charge_e": -0.49, "work_function_eV": 4.83, "largest_move_of_a_slab_atom_Å": 0.08, "the_last_copy's_wavenumbers_cm-1": "84 89 159", "structure_Å": "Br 4.92 8.17 2.12"}}, {"copies": 3, "per_nm²": 2.6, "each_further_copy_eV": {"rev-vdW-DF2": -2.69, "r²SCAN+rVV10": -2.96, "optB88-vdW": -2.66, "RPBE": -2.19, "range": "0.77 eV, 29% of their mean size (0.30 eV without RPBE)", "signs": "agree"}, "mean_of_all_copies_eV": {"rev-vdW-DF2": -2.68, "r²SCAN+rVV10": -2.96, "optB88-vdW": -2.65, "RPBE": -2.19}, "in_rev-vdW-DF2": {"copies_by_their_bonds": {"Br to 3 W": 3}, "bonds_to_the_slab_Å": {"Br–W": "2.63 to 2.75"}, "to_the_nearest_other_copy_Å": "4.84 to 5.49", "mean_bader_charge_e": -0.49, "work_function_eV": 4.53, "largest_move_of_a_slab_atom_Å": 0.09, "the_last_copy's_wavenumbers_cm-1": "86 90 160", "structure_Å": "Br 3.99 3.00 2.12; Br -3.09 9.94 2.12; Br 2.18 8.18 2.11"}}, {"copies": 4, "per_nm²": 3.5, "each_further_copy_eV": {"rev-vdW-DF2": -2.73, "r²SCAN+rVV10": -2.99, "optB88-vdW": -2.71, "RPBE": -2.21, "range": "0.78 eV, 29% of their mean size (0.28 eV without RPBE)", "signs": "agree"}, "mean_of_all_copies_eV": {"rev-vdW-DF2": -2.7, "r²SCAN+rVV10": -2.97, "optB88-vdW": -2.66, "RPBE": -2.19}, "in_rev-vdW-DF2": {"copies_by_their_bonds": {"Br to 3 W": 4}, "bonds_to_the_slab_Å": {"Br–W": "2.63 to 2.74"}, "to_the_nearest_other_copy_Å": "4.84", "mean_bader_charge_e": -0.5, "work_function_eV": 4.39, "largest_move_of_a_slab_atom_Å": 0.08, "the_last_copy's_wavenumbers_cm-1": "85 91 160", "structure_Å": "Br -1.26 4.77 2.12; Br 4.00 3.00 2.12; Br -3.09 9.95 2.12; Br 2.17 8.18 2.11"}}, {"copies": 6, "per_nm²": 5.3, "each_further_copy_eV": {"rev-vdW-DF2": -2.46, "r²SCAN+rVV10": -2.71, "optB88-vdW": -2.45, "RPBE": -1.89, "range": "0.82 eV, 34% of their mean size (0.26 eV without RPBE)", "signs": "agree"}, "mean_of_all_copies_eV": {"rev-vdW-DF2": -2.62, "r²SCAN+rVV10": -2.88, "optB88-vdW": -2.59, "RPBE": -2.09}, "in_rev-vdW-DF2": {"copies_by_their_bonds": {"Br to 3 W": 6}, "bonds_to_the_slab_Å": {"Br–W": "2.63 to 2.85"}, "to_the_nearest_other_copy_Å": "3.52 to 4.01", "mean_bader_charge_e": -0.49, "work_function_eV": 4.27, "largest_move_of_a_slab_atom_Å": 0.11, "the_last_copy's_wavenumbers_cm-1": "76 89 157", "structure_Å": "Br -0.34 9.93 2.15; Br 3.26 7.17 2.14; Br 8.95 -0.31 2.15; Br 6.62 2.90 2.15; Br 8.64 5.78 2.14; Br 1.26 3.01 2.15"}}, {"copies": 8, "per_nm²": 7.0, "each_further_copy_eV": {"rev-vdW-DF2": -2.03, "r²SCAN+rVV10": -2.21, "optB88-vdW": -2.05, "RPBE": -1.45, "range": "0.76 eV, 39% of their mean size (0.18 eV without RPBE)", "signs": "agree"}, "mean_of_all_copies_eV": {"rev-vdW-DF2": -2.47, "r²SCAN+rVV10": -2.71, "optB88-vdW": -2.46, "RPBE": -1.93}, "in_rev-vdW-DF2": {"copies_by_their_bonds": {"Br to 3 W": 8}, "bonds_to_the_slab_Å": {"Br–W": "2.60 to 2.83"}, "to_the_nearest_other_copy_Å": "3.72", "mean_bader_charge_e": -0.47, "work_function_eV": 4.43, "largest_move_of_a_slab_atom_Å": 0.08, "the_last_copy's_wavenumbers_cm-1": "71 77 158", "structure_Å": "Br -2.87 9.80 2.21; Br 1.04 3.15 2.21; Br 4.70 8.33 2.21; Br 8.36 5.74 2.21; Br 4.46 4.62 2.21; Br 8.12 2.03 2.21; Br 4.70 0.56 2.21; Br 0.80 7.21 2.21"}}, {"copies": 9, "per_nm²": 7.9, "each_further_copy_eV": {"rev-vdW-DF2": -1.28, "r²SCAN+rVV10": -1.48, "optB88-vdW": -1.24, "RPBE": -0.52, "range": "0.96 eV, 85% of their mean size (0.24 eV without RPBE)", "signs": "agree"}, "mean_of_all_copies_eV": {"rev-vdW-DF2": -2.34, "r²SCAN+rVV10": -2.58, "optB88-vdW": -2.32, "RPBE": -1.77}, "in_rev-vdW-DF2": {"copies_by_their_bonds": {"Br to 3 W": 6, "Br to 2 W": 2, "Br to 1 W": 1}, "bonds_to_the_slab_Å": {"Br–W": "2.54 to 2.88"}, "to_the_nearest_other_copy_Å": "3.21 to 3.52", "mean_bader_charge_e": -0.46, "work_function_eV": 4.58, "largest_move_of_a_slab_atom_Å": 0.12, "the_last_copy_is_bonded": "Br to 3 W", "the_last_copy's_wavenumbers_cm-1": "81 117 163", "structure_Å": "Br -1.43 7.45 2.34; Br 5.41 9.85 2.16; Br 1.90 0.60 2.21; Br 1.94 8.90 2.30; Br 7.04 4.92 2.07; Br 5.24 2.06 2.17; Br 4.36 6.60 2.64; Br 9.66 2.90 2.18; Br 1.59 4.74 2.14"}}, {"copies": 10, "per_nm²": 8.8, "each_further_copy_eV": {"rev-vdW-DF2": -1.41, "r²SCAN+rVV10": -1.6, "optB88-vdW": -1.36, "RPBE": -0.61, "range": "0.99 eV, 80% of their mean size (0.24 eV without RPBE)", "signs": "agree"}, "mean_of_all_copies_eV": {"rev-vdW-DF2": -2.25, "r²SCAN+rVV10": -2.48, "optB88-vdW": -2.23, "RPBE": -1.66}, "in_rev-vdW-DF2": {"copies_by_their_bonds": {"Br to 3 W": 6, "Br to 2 W": 2, "Br to 1 W": 2}, "bonds_to_the_slab_Å": {"Br–W": "2.52 to 2.80"}, "to_the_nearest_other_copy_Å": "3.15 to 3.42", "mean_bader_charge_e": -0.45, "work_function_eV": 4.74, "largest_move_of_a_slab_atom_Å": 0.18, "the_last_copy_is_bonded": "Br to 3 W", "the_last_copy's_wavenumbers_cm-1": "112 144 189", "structure_Å": "Br 4.18 2.83 2.14; Br 4.04 7.39 2.34; Br 9.43 2.94 2.08; Br 1.05 1.28 2.67; Br 6.81 4.94 2.14; Br -0.09 9.72 2.08; Br 7.42 8.41 2.08; Br 6.95 0.37 2.34; Br -1.05 6.49 2.67; Br 1.56 4.83 2.08"}}, {"copies": 12, "per_nm²": 10.5, "each_further_copy_eV": {"rev-vdW-DF2": -0.68, "r²SCAN+rVV10": -0.82, "optB88-vdW": -0.57, "RPBE": 0.15, "range": "0.97 eV, 175% of their mean size (0.25 eV without RPBE)", "signs": "differ, but only by RPBE's"}, "mean_of_all_copies_eV": {"rev-vdW-DF2": -1.98, "r²SCAN+rVV10": -2.2, "optB88-vdW": -1.95, "RPBE": -1.36}, "in_rev-vdW-DF2": {"copies_by_their_bonds": {"Br to 3 W": 8, "Br to 1 W": 4}, "bonds_to_the_slab_Å": {"Br–W": "2.56 to 2.65"}, "to_the_nearest_other_copy_Å": "3.02", "mean_bader_charge_e": -0.42, "work_function_eV": 4.94, "largest_move_of_a_slab_atom_Å": 0.07, "the_last_copy_is_bonded": "Br to 1 W", "the_last_copy's_wavenumbers_cm-1": "79 120 151", "structure_Å": "Br 1.49 4.77 2.04; Br 6.98 4.77 2.04; Br 5.15 9.95 2.04; Br -0.34 9.95 2.04; Br 9.50 3.00 2.04; Br 4.00 3.00 2.04; Br 2.17 8.18 2.04; Br 7.67 8.18 2.04; Br 4.57 6.47 2.72; Br -0.92 6.47 2.72; Br 0.91 1.29 2.72; Br 6.40 1.29 2.72"}}], "denser_layers": "With 13 copies DFT's relaxations left no such layer: a copy rose out of contact with the slab (1 start). So the last row is where the search ended, and a real layer may saturate before or after it.", "whether_the_methods_agree_on_further_copies": {"margin_eV": 0.05, "on_each_member's_sign": {"agree": 7, "disagree": 1}, "on_each_pair's_order": {"agree": 25, "disagree": 0, "too_close_to_tell": 3}}, "run_times": ["a search for a fragment's layers with the learned potential PET-MAD (78 atoms): 992 s on 16 vCPUs (AMD EPYC).", "anneals by molecular dynamics, and relaxations with a learned potential, and not DFT, 10 runs (65 to 78 atoms): 80 to 163 s each on one shared H100.", "relaxations with a learned potential, and not DFT, 10 runs (65 to 78 atoms): 1 to 2 s each on one shared H100.", "rev-vdW-DF2 relaxation of a slab in our DFT code, 29 runs (64 to 78 atoms): 78 to 664 s each on 16 vCPUs (AMD EPYC, Intel Xeon).", "rev-vdW-DF2 single point on a slab in our DFT code, with a search for lower electronic states, 10 runs (64 to 76 atoms): 35 to 1,057 s each on 16 vCPUs (AMD EPYC, Intel Xeon).", "r²SCAN+rVV10 single point on a slab in our DFT code, with a search for lower electronic states, 9 runs (64 to 76 atoms): 125 to 681 s each on 16 vCPUs (AMD EPYC, Intel Xeon).", "optB88-vdW single point on a slab in our DFT code, with a search for lower electronic states, 9 runs (64 to 76 atoms): 37 to 138 s each on 16 vCPUs (AMD EPYC, Intel Xeon).", "RPBE single point on a slab in our DFT code, with a search for lower electronic states, 9 runs (64 to 76 atoms): 33 to 149 s each on 16 vCPUs (AMD EPYC, Intel Xeon).", "rev-vdW-DF2 force constants of an adsorbate by finite differences in our DFT code, 8 runs (65 to 76 atoms): 130 to 681 s each on 16 vCPUs (AMD EPYC, Intel Xeon)."]}